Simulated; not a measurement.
{"formula": "CrSbPoO6", "space_group": "P-31c", "property": "effective masses", "method": {"name": "r²SCAN+U without spin–orbit coupling or phonons, as the bare bands' conductivity masses, averaged over each edge's carriers at 300 K", "program": "The DFT code and BoltzTraP2 26.3.1"}, "notes": ["A carrier's mass is the harmonic mean over directions.", "The distance to the next band is the least at one k-point, among the states within 0.1 eV of the edge.", "The masses are averaged over magnetic domains.", "Spin–orbit coupling on its heavy atoms can change the masses markedly.", "The moments are held in their order, which a real crystal may have lost at 300 K. Another order, even of nearly the same energy, can halve or double a heavy mass.", "These masses can depend strongly on the U, and with the same U two codes differed by a quarter in one of our tests. Real carriers in such a crystal may hop as small polarons, which are left out.", "The remaining notes are on the crystal's structure and ground state.", "Nearly all the compounds of Po from which the hull is built are copies of like elements' compounds, so a missing competing phase is likelier than usual.", "Without spin–orbit coupling, the gap in r²SCAN+U of a compound of Pb, Bi or Po can be far wider than the real one, as it is in PbTe and Bi₂Te₃.", "With spin–orbit coupling a gap in r²SCAN+U is usually too narrow, so it needn't be nearer the real one than the gap without.", "r²SCAN+U can choose the wrong magnetic order, or give one to a crystal that really has none."], "caution": "Some of these results are doubtful; see the notes after them.", "structure": {"cell": {"a": 5.188, "c": 9.496}, "sites": [["Cr", "2c", "1/3", "2/3", 0.25], ["Sb", "2d", "2/3", "1/3", 0.25], ["Po", "2b", 0, 0, 0], ["O", "12i", -0.0002, 0.3577, 0.1366]], "relaxed_in": "r²SCAN+U (U = 1 eV on Cr)", "starting_structure": "a guess, made by putting other elements into another crystal's structure, with its cell estimated from like compounds, by learned potentials and a fit to DFT's volumes"}, "values": {"electron_mass_mₑ": 0.66, "electron_masses_by_direction_mₑ": {"in the ab plane": 0.72, "along c": 0.57}, "electron_density_of_states_mass_mₑ": 1.4, "effective_density_of_conduction_states_at_300_K_per_cm3": 4e+19, "distance_to_the_next_conduction_band_of_its_spin_eV": 0.0, "hole_mass_mₑ": 5.6, "hole_masses_by_direction_mₑ": {"in the ab plane": 5.7, "along c": 5.3}, "hole_density_of_states_mass_mₑ": 6.8, "effective_density_of_valence_states_at_300_K_per_cm3": 4.5e+20, "distance_to_the_next_valence_band_of_its_spin_eV": 0.0}, "ground_state": {"method": "r²SCAN+U", "program": "dft", "energy_above_hull_meV_per_atom": 17, "magnetic_order": "antiferromagnetic"}, "notes_on_the_results": {"notes": ["HSE06 puts a band edge in another valley, so the masses may differ from these.", "The magnetic cell is twice as large as the crystal's primitive cell. That folds the bands, so the next band can be the same one, brought from another wavevector.", "The remaining notes are on the crystal's structure and ground state.", "The ground state's band edges weren't searched for again with spin–orbit coupling, so its gap with that may be too wide."], "on_the_method": {"known_error": "We have no test on magnets or on bands as narrow as its holes', whose masses depend strongly on the functional and the U, and whose real carriers often hop as small polarons."}}, "run_times": {"this_property": ["r²SCAN+U single point with band energies, 7 runs (36 atoms, 128 k-points, spin-polarised): from 82 s (bands at 46 k-points) to 8.5 min (bands at 255 k-points) on 16 vCPUs, summing to 32 min.", "BoltzTraP2, band interpolation and Boltzmann transport (36 atoms, 16 bands, 632 irreducible k-points): 23 s on 4 vCPUs (AMD EPYC).", "Together these used 8.7 vCPU-hours."]}}